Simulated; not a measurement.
{"material": "amorphous SiO₂/largely crystalline HfO₂ with an oxide layer of In, at 10.9×10¹⁴ cations/cm²", "family": "thinner and thicker dipole layers between amorphous silica and largely crystalline hafnia", "design": {"dopant": "In", "codopant": null, "share": 50, "cations": 12}, "added_cations_1e14_per_cm2": {"In": 10.88}, "method": "Learned potentials made this structure. NEP89 quenched the two films, and PET-MAD relaxed them, and then, with every mass set to 25 u, melted the middle of the stack at 5000 K, held it at 3200 K for 4.5 ps, cooled it to 1400 K in 9 ps and then to 100 K, and relaxed it. r²SCAN at 500 eV (PAW, Γ point, dipole correction) then relaxed it for up to 12 steps, towards 0.12 eV/Å. Atoms tagged 0 stayed where the potentials put them, and those tagged 2 moved as one body. The undoped stacks' and crystalline oxides' values were calculated beforehand in the DFT code, with the same PAW files. A threshold shift is the vacuum step of a blank, which is the same stack with a layer of HfO₂, less this stack's. The blank's layer has as many cations as this one. What HSE06 adds to the blank is taken from a blank with eight. No cell was tested for whether bonds still join the silica to the hafnia.", "check_against_measurements": "At this dose the method failed its check. With La, Al and Y, mean shifts from the blank were 0.37 V off, where predicting no shift gives 0.29, though the three came out in the measured order. From the stack with no layer, which wasn't the check's zero, they were 0.20 V off. The measured values were interpolated or scaled from other doses, and the other elements and quantities are unchecked at this one. No measured shift was compared for In.", "limits": "There is no silicon channel, gate metal or fixed charge, and the layer was put at the interface by hand. The potentials have no explicit long-range electrostatics. PET-MAD's energies favour large dipoles more than r²SCAN's do, so it probably exaggerates differences between layers. The slab's free faces can set its gap. The melt's height is fixed by an assumed volume for each oxide, which the added thickness mostly repeats.", "note": "This is one small glass. Its step scatters from glass to glass by 0.6 to 1.2 V, depending on the layer, so only the mean of many is a prediction. A state's shares are as the DFT code divides it among the atoms, and another division would give other shares.", "zero_of_the_shifts": "The blank only adds HfO₂ to HfO₂, which should shift nothing, yet its vacuum step lies 0.41 ± 0.05 V from that of the stack with no layer, for an unknown cause. So the zero of these shifts is unsure by about that much, and those from the blank were mostly more negative than the measured ones. This layer's mean shift is negative from the blank and positive from the stack with no layer, so the calculation doesn't show which way it moves a threshold.", "threshold_shift_of_all_cells_V": {"mean": -0.212, "standard_error": 0.07, "cells": 126, "mean_from_the_stack_with_no_layer": 0.197}, "r2SCAN": {"vacuum_step_hafnia_less_silica_eV": -1.267, "slab_gap_eV": 2.661, "highest_filled_state_shares": {"O": 0.95, "Si": 0.0, "Hf": 0.05, "In": 0.0}, "lowest_empty_state_shares": {"O": 0.56, "Si": 0.02, "Hf": 0.06, "In": 0.36}, "threshold_shift_V": -1.28, "largest_force_left_eV_per_angstrom": 0.169, "dopants": {"In": {"effective_coordination_number": 4.77, "oxygen_bond_angstrom": 2.14, "share_of_its_oxygens_on_Si": 0.25, "share_of_its_oxygens_on_Hf": 0.7}}, "Si_O_Si_bridges": 43, "oxygens_on_one_Si": 10, "O_O_bonds": 0}, "structure_from_the_learned_potentials": {"cell_angstrom": [10.5, 10.5, 30.0], "elements": "O O Si O O O O Si Si O O Si O O O Si O O Si Si Si O O Si O O O Si O O Si Si O O O O O Si Si O O O Si Si O O Si O O Si O O O O O O O O O Si O Si Si O O O O Si Si O O Si Hf O O O Hf Hf O O O Hf O Hf O Hf Hf O O Hf Hf O O O O Hf O O O O Hf Hf O Hf Hf O O O O O O O O O Hf Hf Hf Hf O O O O O Hf O O Hf O O O O Hf O O O Hf Hf O O O Hf O O O O In O O In O O In In O In In O O In O O In In O O In O O O In O O In O", "tags": "100010111010110001101101111100110011101101010001000101011110010100001000112212121111212222222122211212122112112211121222122111111112122211221221111111111111111111111111111111", "positions_angstrom": [[9.652, 2.747, 10.46], [0.514, 7.755, 7.898], [7.578, 5.099, 5.937], [5.448, 2.96, 7.291], [1.622, 1.078, 13.1], [6.96, 9.418, 5.72], [8.935, 7.984, 11.277], [8.695, 3.639, 11.471], [2.641, 0.536, 9.406], [1.35, 4.02, 5.352], [9.949, 0.06, 10.99], [0.034, 3.964, 6.337], [1.26, 1.388, 9.564], [2.903, 9.268, 13.291], [3.249, 5.728, 5.583], [6.077, 6.374, 8.191], [7.47, 6.648, 5.363], [9.735, 6.238, 9.487], [10.178, 1.284, 9.926], [3.808, 7.034, 6.347], [5.773, 3.023, 10.728], [7.235, 3.766, 10.733], [5.039, 7.69, 5.518], [8.355, 8.888, 14.165], [3.016, 5.878, 12.27], [7.553, 9.939, 10.319], [5.931, 1.434, 10.394], [5.014, 7.963, 10.414], [6.71, 7.757, 7.624], [0.316, 5.029, 7.528], [6.266, 0.051, 9.595], [2.93, 0.316, 12.599], [4.504, 6.445, 7.721], [2.979, 3.756, 7.424], [7.565, 7.201, 19.309], [3.064, 0.201, 10.97], [9.269, 5.268, 11.83], [4.164, 3.02, 8.248], [9.792, 6.652, 11.031], [5.503, 3.294, 18.023], [4.05, 3.232, 5.1], [1.839, 5.929, 9.522], [5.555, 2.891, 5.685], [8.694, 9.592, 11.365], [9.461, 0.794, 8.531], [3.743, 1.508, 8.656], [9.966, 0.881, 7.001], [5.144, 9.375, 9.583], [0.534, 10.145, 6.689], [2.902, 4.169, 5.833], [2.411, 9.718, 8.428], [5.894, 6.692, 9.782], [6.595, 4.036, 5.173], [5.119, 3.217, 12.205], [0.008, 2.388, 6.725], [4.255, 1.014, 13.304], [5.645, 8.248, 11.855], [3.41, 7.668, 10.492], [0.806, 7.018, 11.562], [0.559, 6.25, 8.539], [9.084, 4.483, 5.771], [4.791, 2.551, 13.651], [1.488, 8.949, 7.342], [4.75, 3.694, 9.629], [8.576, 0.774, 6.191], [6.12, 1.372, 5.51], [6.996, 5.216, 7.472], [7.029, 0.372, 6.446], [2.319, 6.563, 10.991], [2.605, 8.134, 6.457], [6.599, 0.377, 8.07], [6.583, 7.89, 5.999], [3.796, 0.171, 20.691], [8.079, 3.728, 19.011], [6.492, 5.489, 24.892], [1.573, 0.241, 23.086], [8.999, 3.598, 20.713], [2.684, 8.988, 23.368], [4.742, 0.749, 16.879], [9.35, 3.74, 22.887], [5.998, 8.137, 16.859], [1.886, 7.258, 20.139], [7.335, 10.358, 18.741], [0.987, 3.101, 18.32], [4.05, 1.991, 24.856], [2.868, 0.175, 16.916], [0.098, 0.238, 24.473], [4.103, 0.242, 22.892], [9.299, 1.991, 24.847], [2.687, 1.991, 23.377], [7.934, 5.489, 23.364], [9.297, 5.494, 24.843], [6.494, 8.984, 24.892], [3.019, 1.953, 21.236], [1.241, 1.989, 24.9], [5.349, 0.236, 24.477], [4.101, 3.738, 22.893], [0.294, 8.567, 20.664], [2.827, 8.875, 21.179], [6.82, 3.737, 23.085], [4.076, 7.204, 17.091], [5.348, 7.236, 24.47], [2.634, 5.674, 21.203], [5.348, 3.737, 24.478], [7.936, 1.988, 23.37], [8.307, 5.464, 21.279], [8.089, 5.042, 14.83], [1.571, 3.739, 23.087], [8.097, 9.003, 21.251], [6.008, 2.587, 14.681], [9.348, 7.238, 22.881], [6.82, 0.238, 23.083], [3.885, 7.261, 19.108], [2.657, 0.018, 18.902], [9.565, 0.564, 16.564], [0.096, 3.739, 24.476], [7.72, 8.503, 17.798], [2.684, 5.491, 23.37], [1.24, 5.492, 24.894], [9.352, 0.243, 22.885], [8.525, 6.935, 16.707], [4.098, 7.236, 22.886], [6.493, 1.985, 24.896], [7.024, 0.114, 20.714], [7.96, 1.893, 21.226], [1.575, 7.848, 18.172], [6.228, 1.485, 17.887], [5.436, 9.326, 20.903], [0.15, 1.193, 18.205], [0.23, 4.474, 17.214], [5.407, 1.174, 19.883], [0.095, 7.238, 24.468], [1.011, 10.345, 15.893], [1.567, 7.239, 23.076], [4.051, 8.987, 24.842], [7.934, 8.988, 23.362], [6.837, 6.434, 15.626], [8.417, 9.7, 15.563], [6.818, 7.238, 23.075], [1.242, 8.986, 24.892], [9.126, 7.258, 20.73], [9.3, 8.99, 24.838], [4.049, 5.492, 24.848], [5.694, 5.672, 17.092], [9.949, 2.05, 15.281], [6.589, 5.052, 18.876], [1.06, 6.758, 15.258], [3.282, 8.833, 16.109], [8.035, 2.877, 14.818], [5.383, 5.245, 20.538], [0.296, 3.266, 20.14], [0.613, 9.829, 19.104], [2.795, 5.458, 14.302], [2.837, 3.686, 18.784], [3.864, 3.677, 16.869], [1.31, 8.714, 14.692], [9.605, 9.251, 17.829], [0.029, 6.281, 19.642], [1.34, 2.478, 14.558], [3.578, 3.389, 14.454], [4.718, 6.648, 14.832], [3.702, 3.904, 20.668], [5.005, 7.281, 20.919], [7.836, 1.7, 16.703], [7.012, 7.956, 14.244], [9.947, 5.772, 14.124], [9.702, 7.968, 13.98], [3.063, 5.536, 16.484], [8.648, 2.927, 12.872], [4.804, 8.266, 13.622], [0.977, 4.408, 13.958], [8.267, 9.906, 12.906], [0.164, 6.499, 17.376], [2.283, 2.189, 16.557]]}, "structure_after_r2SCAN": {"cell_angstrom": [10.5, 10.5, 30.0], "elements": "O O Si O O O O Si Si O O Si O O O Si O O Si Si Si O O Si O O O Si O O Si Si O O O O O Si Si O O O Si Si O O Si O O Si O O O O O O O O O Si O Si Si O O O O Si Si O O Si Hf O O O Hf Hf O O O Hf O Hf O Hf Hf O O Hf Hf O O O O Hf O O O O Hf Hf O Hf Hf O O O O O O O O O Hf Hf Hf Hf O O O O O Hf O O Hf O O O O Hf O O O Hf Hf O O O Hf O O O O In O O In O O In In O In In O O In O O In In O O In O O O In O O In O", "tags": "100010111010110001101101111100110011101101010001000101011110010100001000112212121111212222222122211212122112112211121222122111111112122211221221111111111111111111111111111111", "positions_angstrom": [[9.685, 2.777, 10.3], [0.514, 7.755, 7.898], [7.578, 5.099, 5.937], [5.448, 2.96, 7.291], [1.582, 0.746, 12.91], [6.96, 9.418, 5.72], [8.985, 7.948, 11.129], [8.718, 3.537, 11.386], [2.648, 0.526, 9.368], [1.35, 4.02, 5.352], [9.907, 0.072, 10.994], [0.034, 3.964, 6.337], [1.273, 1.362, 9.584], [2.822, 8.954, 13.015], [3.249, 5.728, 5.583], [6.077, 6.374, 8.191], [7.47, 6.648, 5.363], [9.774, 6.162, 9.518], [10.189, 1.272, 9.909], [3.808, 7.034, 6.347], [5.771, 2.947, 10.7], [7.22, 3.704, 10.743], [5.039, 7.69, 5.518], [8.316, 8.386, 13.953], [3.033, 5.66, 12.089], [7.521, 9.897, 10.348], [5.916, 1.372, 10.357], [5.001, 7.935, 10.419], [6.71, 7.757, 7.624], [0.316, 5.029, 7.528], [6.257, -0.008, 9.574], [2.916, 0.021, 12.446], [4.504, 6.445, 7.721], [2.979, 3.756, 7.424], [7.923, 6.319, 18.78], [3.134, 0.081, 10.85], [9.275, 5.149, 11.816], [4.164, 3.02, 8.248], [9.813, 6.571, 11.066], [5.5, 2.586, 17.922], [4.05, 3.232, 5.1], [1.858, 5.887, 9.452], [5.555, 2.891, 5.685], [8.699, 9.533, 11.329], [9.461, 0.794, 8.531], [3.743, 1.508, 8.656], [9.966, 0.881, 7.001], [5.158, 9.306, 9.532], [0.534, 10.145, 6.689], [2.902, 4.169, 5.833], [2.411, 9.718, 8.428], [5.905, 6.676, 9.792], [6.595, 4.036, 5.173], [5.102, 3.012, 12.176], [0.008, 2.388, 6.725], [4.229, 0.678, 13.212], [5.5, 8.3, 11.893], [3.403, 7.614, 10.432], [0.857, 6.965, 11.55], [0.559, 6.25, 8.539], [9.084, 4.483, 5.771], [4.786, 2.196, 13.536], [1.488, 8.949, 7.342], [4.756, 3.672, 9.634], [8.576, 0.774, 6.191], [6.12, 1.372, 5.51], [6.996, 5.216, 7.472], [7.029, 0.372, 6.446], [2.349, 6.479, 10.903], [2.605, 8.134, 6.457], [6.599, 0.377, 8.07], [6.583, 7.89, 5.999], [4.166, -0.646, 20.193], [8.215, 2.82, 18.498], [6.865, 4.638, 24.356], [1.946, -0.61, 22.55], [9.206, 2.773, 20.199], [3.057, 8.137, 22.832], [4.925, 0.163, 16.525], [9.723, 2.889, 22.352], [6.184, 7.324, 16.595], [2.346, 6.445, 19.74], [7.801, 9.676, 18.151], [1.134, 2.481, 17.812], [4.423, 1.14, 24.32], [3.048, -0.424, 16.45], [0.47, -0.613, 23.937], [4.476, -0.609, 22.356], [9.671, 1.14, 24.312], [3.06, 1.14, 22.841], [8.307, 4.638, 22.828], [9.67, 4.643, 24.308], [6.866, 8.133, 24.357], [3.396, 1.14, 20.687], [1.614, 1.138, 24.364], [5.721, -0.615, 23.941], [4.473, 2.887, 22.357], [0.697, 7.748, 20.248], [3.196, 8.107, 20.687], [7.192, 2.886, 22.549], [4.15, 6.625, 16.798], [5.72, 6.385, 23.934], [2.996, 4.804, 20.714], [5.721, 2.886, 23.942], [8.309, 1.137, 22.834], [8.686, 4.663, 20.736], [7.988, 4.371, 14.48], [1.943, 2.888, 22.551], [8.466, 8.133, 20.695], [5.991, 2.183, 14.584], [9.72, 6.387, 22.345], [7.193, -0.613, 22.547], [4.294, 6.417, 18.799], [2.946, -0.685, 18.425], [9.697, -0.102, 16.336], [0.468, 2.888, 23.94], [8.047, 7.699, 17.277], [3.057, 4.64, 22.834], [1.612, 4.641, 24.358], [9.724, -0.608, 22.349], [8.687, 6.238, 16.032], [4.471, 6.386, 22.35], [6.866, 1.134, 24.36], [7.443, -0.736, 20.15], [8.32, 1.019, 20.71], [2.2, 7.195, 17.741], [6.412, 0.872, 17.532], [5.835, 8.494, 20.331], [0.295, 0.456, 17.926], [0.386, 3.888, 16.682], [5.806, 0.34, 19.457], [0.468, 6.388, 23.932], [1.095, 9.636, 15.582], [1.94, 6.388, 22.54], [4.423, 8.136, 24.307], [8.307, 8.137, 22.826], [6.743, 5.773, 15.168], [8.479, 8.979, 15.457], [7.191, 6.387, 22.539], [1.615, 8.135, 24.357], [9.536, 6.444, 20.178], [9.672, 8.139, 24.302], [4.421, 4.641, 24.312], [5.71, 4.842, 16.65], [10.042, 1.395, 15.079], [6.871, 4.331, 18.362], [1.148, 6.4, 14.878], [3.719, 8.32, 15.599], [8.09, 2.244, 14.533], [5.81, 4.423, 20.133], [0.503, 2.574, 19.65], [0.956, 9.081, 18.741], [2.764, 5.058, 14.039], [2.912, 3.144, 18.335], [4.07, 3.209, 16.524], [1.096, 8.283, 14.021], [10.026, 8.198, 17.518], [0.503, 5.541, 19.084], [1.33, 2.12, 14.371], [3.574, 3.024, 14.316], [4.757, 6.052, 14.492], [4.11, 3.08, 20.081], [5.566, 6.448, 20.484], [7.939, 1.054, 16.273], [6.998, 7.456, 13.949], [9.863, 5.279, 14.164], [9.645, 7.487, 13.619], [3.046, 5.046, 16.217], [8.755, 2.58, 12.646], [4.722, 7.981, 13.684], [0.933, 4.004, 13.703], [8.311, 9.652, 12.923], [0.66, 5.95, 16.961], [2.396, 1.544, 16.221]]}, "run_times": ["melt and quench of 2 cells with the learned potential PET-MAD, 64 runs (174 atoms): 3,226 to 5,689 s each on 4 vCPUs (AMD EPYC, Intel Xeon).", "r²SCAN relaxation, 127 runs (174 atoms): 132 to 1,174 s each on 16 vCPUs (AMD EPYC, Intel Xeon).", "HSE06 single point, 4 runs (174 atoms): 539 to 1,012 s each on 16 vCPUs (AMD EPYC, Intel Xeon)."]}